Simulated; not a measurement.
{"formula": "KAgCdS2", "space_group": "P2/c", "property": "spin–orbit splittings at the band edges", "method": {"name": "r²SCAN with spin–orbit coupling", "program": "dft", "known_error": "In our tests on 11 semiconductors with no atom heavier than tellurium, r²SCAN's split-off energies were typically 5% under the measured ones (in Carrier and Wei, arXiv:cond-mat/0403409), while its gaps are usually too narrow, and its spin splittings have had only one test against measurement (Sakano et al., arXiv:1205.3005)."}, "notes": ["The bands, and so the gap, were made self-consistent with spin–orbit coupling, with no atom moved.", "The crystal has an inversion, which with time reversal keeps every level twofold, so no band's spins are split.", "Coordinates of k are in the reciprocal axes of the conventional cell.", "The remaining notes are on the crystal's structure and ground state.", "r²SCAN+rVV10 puts Cu's and Ag's filled d levels too high, so such a compound's gap is typically 0.6 to 1.1 eV too narrow, and can close."], "structure": {"cell": {"a": 7.086, "b": 5.427, "c": 6.866, "beta": 104.84}, "sites": [["K", "2e", 0, 0.2901, 0.25], ["Ag", "2b", 0.5, 0.5, 0], ["Cd", "2f", 0.5, 0.9949, 0.25], ["S", "4g", 0.2582, 0.1941, 0.9387]], "relaxed_in": "r²SCAN+rVV10", "starting_structure": "a calculated one from the Alexandria database"}, "values": {"r²SCAN_gap_without_the_coupling_eV": 2.41, "r²SCAN_gap_with_the_coupling_eV": 2.4, "valence_top_at": "zone-boundary point k = (0.5, 0.5, 0)", "conduction_bottom_at": "Γ", "valence_spin_splitting_meV": 0, "valence_spin_splitting_coefficient_α_eV_Å": 0, "conduction_spin_splitting_meV": 0, "conduction_spin_splitting_coefficient_α_eV_Å": 0}, "measured": ["Measured on KAgCdS2 (alloy, P-3m1): band gap 1.92 eV (diffuse reflectance)."], "ground_state": {"method": "r²SCAN+rVV10", "program": "dft", "energy_above_hull_meV_per_atom": 27, "magnetic_order": "none"}, "notes_on_the_results": {"notes": ["Without the coupling, neither edge is a threefold level that lies clear of the other bands, so no split-off energy is given."]}, "run_times": {"this_property": ["r²SCAN single point, 2 runs (10 atoms): 9 s (40 k-points) and 31 s (168 k-points) on 4 vCPUs (Intel Xeon).", "r²SCAN single point with band energies (10 atoms, 40 k-points, bands at 102 k-points): 9 s on 16 vCPUs (Intel Xeon).", "r²SCAN single point with band energies (10 atoms, 40 k-points, bands at 27 k-points): 20 s on 4 vCPUs (Intel Xeon).", "r²SCAN+SOC single point with band energies (10 atoms, 40 k-points, with a search for the band edges over many further k-points): 6 s on 16 vCPUs (AMD EPYC).", "Together these used 8.0 vCPU-minutes."]}}